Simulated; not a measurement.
{"formula": "Ta3Sb", "space_group": "P4/mmm", "property": "Mössbauer parameters", "of": {"nucleus": "121Sb"}, "method": {"name": "r²SCAN", "program": "dft", "known_error": "In our tests its isomer shifts missed 16 measured ones by 0.5 mm/s on average, and its quadrupole couplings missed 83 measured ones of various elements, three of them Sb's, by 10% in the median."}, "notes": ["The parameters are for atoms at rest. Velocities are for the γ ray of 37.13 keV. The coupling is eQVzz, for the ground level's tabulated quadrupole moment Q of −543 mb (Stone, IAEA, INDC(NDS)-0833, 2021).", "The isomer shift is against InSb, from the density at the nucleus by a straight line that is fitted to the measured shifts of 16 sites. In our tests that line put InSb itself at +0.47 mm/s, and not at zero. How well it ranks similar crystals hasn't been tested.", "Spin–orbit coupling is left out, which can move the gradients at and beside Ta and Sb. In our tests it moved some heavy elements' by next to nothing, and Bi's in Bi₂Se₃ by over half."], "caution": "The crystal's structure or ground state is in some doubt; see the notes after the results.", "values": {"sites": {"Sb": {"isomer_shift_mm_per_s": 2.79, "quadrupole_coupling_mm_per_s": -2.02, "Vzz_1e21_V_per_m2": 4.62, "asymmetry": 0, "Vzz_axis": "along c (towards a neighbouring Ta)"}}}, "structure": {"cell": {"a": 3.543, "c": 5.968}, "sites": [["Ta", "1a", 0, 0, 0], ["Ta", "2h", 0.5, 0.5, 0.2444], ["Sb", "1b", 0, 0, 0.5]], "relaxed_in": "r²SCAN", "starting_structure": "a calculated one from the Alexandria database"}, "ground_state": {"method": "r²SCAN", "program": "dft", "energy_above_hull_meV_per_atom": 101, "magnetic_order": "none"}, "notes_on_the_results": {"notes": ["By Löwdin's projections, Sb's valence shell holds 1.43 s and 3.54 p electrons, of which the p orbital along the axis of Vzz holds 1.17 electrons, and the two across it 1.18 each on average. These counts move charge from anions to cations, so they compare only between sites with like neighbours, and to about 0.03 electron. In our tests an imbalance of under 0.2 electron followed the gradient poorly. In a few test crystals an s electron was worth about −19 mm/s of shift, and a p electron +1.", "The remaining notes are on the crystal's structure and ground state.", "The crystal lies 101 meV per atom above another structure of this formula, a measured one (COD 1538657) in space group Pm-3n."]}, "run_times": {"this_property": ["r²SCAN single point with electric field gradients (4 atoms, 13,312 k-points): 16 s on 16 vCPUs (Intel Xeon).", "r²SCAN single point with electric field gradients (4 atoms, 5,120 k-points): 20 s on 4 vCPUs (Intel Xeon).", "r²SCAN single point (4 atoms, 2,704 k-points): 26 s on 4 vCPUs (Intel Xeon).", "Together these used 7.3 vCPU-minutes."]}}